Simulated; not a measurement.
{"formula": "TiNbO4", "space_group": "I4_1md", "property": "relaxed structure and formation energy", "method": {"name": "r²SCAN+U (U = 1.4 eV on Ti)", "program": "dft", "known_error": "On oxides and halides with a U in our tests, it missed measured formation enthalpies by 0.03 eV per atom and volumes by 1% on average."}, "notes": ["A learned potential took the relaxation's first steps, and DFT finished it. No distortion of lower symmetry was looked for, except any that an order of spins or orbitals brings, so the crystal may be unstable against one.", "The hull is built from a list of measured and predicted phases of these elements, in the same method. Most of those were relaxed by a learned potential and then loosely by DFT, which in a few left the potential's cell as it was.", "The energies of the metals with a U, and of O₂, F₂ and Cl₂, each have a shift that is fitted to measured formation enthalpies.", "A label such as O1 counts that element's sites, in the structure's order.", "The formation energy is relative to Ti's fitted energy, bcc Nb and O₂'s fitted energy.", "Its gap is called direct or indirect in the zone of the magnetic cell, which is twice as large as the crystal's primitive cell and folds its bands.", "In our tests on six oxides and oxyhalides of Ti or V with one d electron, the gap in r²SCAN with a U was 0.1 to 0.7 eV too narrow in three, but about 0.8 too wide in the three whose measured gaps are only 0.1 to 0.2 eV.", "r²SCAN+U can choose the wrong magnetic order, or give one to a crystal that really has none.", "A U can give moments to a compound with one d electron that really has none, as it does the metal SrVO₃, and VO₂, whose ions really pair."], "caution": "Some of these results are doubtful; see the notes after them.", "values": {"formation_energy_eV_per_atom": -3.108, "energy_above_hull_meV_per_atom": 0, "band_gap_eV": 0.74, "gap_is_direct": false, "least_direct_gap_eV": 0.76, "density_g_per_cm3": 4.97, "volume_Å3_per_atom": 11.41, "magnetic_order": "antiferromagnetic", "kind_of_order_is_decided_in_this_method": true, "net_moment_μB_per_formula_unit": 0.0, "dimensions_of_bonding": 3, "is_polar": true, "nearest_neighbours_Å": {"Nb–O": 1.93, "Ti–O": 1.99}, "neighbours": {"Ti": "6 O (2 at 1.99, 2 at 2.07 and 2 at 2.11 Å) [TiO₆ octahedron, angles 79 to 100°]", "Nb": "6 O (2 at 1.93, 2 at 2.02 and 2 at 2.04 Å) [NbO₆ octahedron, angles 81 to 95°]", "O1": "2 Nb at 2.02 and 2.04 Å and 1 Ti at 2.07 Å", "O2": "1 Nb at 1.93 Å and 2 Ti at 1.99 and 2.11 Å"}, "shortest_distances_of_other_pairs_Å": {"Ti–Nb": 2.99, "Ti–Ti": 3.68, "Nb–Nb": 3.68}, "lowest_mixture_of_other_formulas": [{"formula": "Ti15NbO32", "space_group": "P-4m2", "share_of_atoms": 0.533, "formation_energy_eV_per_atom": -3.277, "structure_is_from": "the Materials Project"}, {"formula": "NbO2", "space_group": "I4_1/a", "share_of_atoms": 0.467, "formation_energy_eV_per_atom": -2.891, "structure_is_from": "the Materials Project"}], "energy_above_that_mixture_meV_per_atom": -11}, "structure": {"cell": {"a": 6.679, "c": 6.141}, "sites": [["Ti", "4a", 0, 0, 0], ["Nb", "4a", 0, 0, 0.4875], ["O", "8b", 0, 0.1983, 0.7401], ["O", "8b", 0, 0.203, 0.2629]], "relaxed_in": "r²SCAN+U (U = 1.4 eV on Ti)", "before_relaxation": {"source": "a guess, made by putting other elements into another crystal's structure, and relaxing or resizing it with learned potentials", "space_group": "I4_1md", "cell": {"a": 6.674, "c": 5.998}, "sites": [["Ti", "4a", 0, 0, 0], ["Nb", "4a", 0, 0, 0.4927], ["O", "8b", 0, 0.1977, 0.7525], ["O", "8b", 0, 0.2006, 0.2481]]}}, "notes_on_the_results": {"notes": ["Another structure of this formula, one from Alexandria in space group C2/m, lies 1 meV per atom below the crystal, which counts as a tie, and its volume is about 15% larger.", "The relaxed crystal is itself among the listed phases, one built by analogy with a form of TiTaO₄.", "Occupations of the d shells' natural orbitals, out of 1 for each spin, with U = 1.4 eV on Ti: Ti, majority 0.90, 0.25, 0.20, 0.11 × 2 and minority 0.22, 0.20, 0.10, 0.09, 0.06.", "The electrons with a U may settle in several states, and this is the lowest that a search found in this cell."]}, "run_times": {"relaxation_and_ground_state": ["The learned potential PET-MAD, first guess at the structure, which DFT may not use (12 atoms): 14 s on 4 vCPUs (AMD EPYC).", "r²SCAN+U single point, 12 runs: from 7 s (12 atoms, 5×5×5 k-mesh, light settings) to 72 s (12 atoms, 256 k-points, spin-polarised) on 4 vCPUs, summing to 5.7 min.", "r²SCAN+U single point, 6 runs (spin-polarised): from 19 s (24 atoms, 108 k-points, light settings) to 2.8 min (24 atoms, 384 k-points) on 16 vCPUs, summing to 5.0 min.", "r²SCAN+U search for the lowest filling of the orbitals, 2 runs (spin-polarised, light settings): 22 s (24 atoms, 16 k-points) and 2.0 min (12 atoms, 3×3×3 k-mesh) on 4 vCPUs.", "r²SCAN+U relaxation, 2 runs (12 atoms, 7×7×7 k-mesh): 19 s (3 steps) and 2.5 min (spin-polarised, 12 steps) on 16 vCPUs (AMD EPYC).", "r²SCAN+U relaxation (12 atoms, 5×5×5 k-mesh, 15 steps): 3.3 min on 4 vCPUs (Intel Xeon).", "r²SCAN+U single point with band energies, 2 runs (24 atoms, 384 k-points, spin-polarised): 2.3 min (bands at 22 k-points) and 3.6 min (bands at 133 k-points) on 16 vCPUs (AMD EPYC).", "Together these used 4.4 vCPU-hours."]}}